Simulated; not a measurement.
{"property": "migration barrier of a dopant or an impurity", "host": "ZnTe", "host_structure": "zinc-blende", "guest": "H", "defect": "interstitial H", "charge": 1, "unpaired_electrons": 0, "choice_of_charge": "A rough first look in r²SCAN tried the charges +1 and −1. This one was taken as the lowest of those over part of the gap. It needn't be the stable one at a given Fermi level.", "definition": "The highest point of the lowest path that was found on which the guest can travel without end in at least one direction, counted from the defect's lowest form (a form is a relaxed local minimum), at a fixed charge and spin. As for diffusion in equilibrium, the path needn't pass through that form, though a guest that starts there has to get out of it first. The guest may take a host atom's site while that atom stays beside it (within 3.3 Å for the lowest form, unless the path has a lower one, and about 4.7 Å on the way, or 0.3 Å more in the larger cell). It leaves out the energy to form the defect, and any trapping at others.", "method": "Plane-wave PAW DFT in our DFT code, on the host's r²SCAN lattice, with the supercell fixed and all atoms free. Forms were relaxed from many starts and joined by climbing-image elastic bands, in r²SCAN at 420 eV, in 64 sites with 2×2×2 k-points. The search then went on from its low forms and hops in 128 sites with one mean-value k-point. In all it took 77 relaxations and 30 bands in r²SCAN. r²SCAN's barrier is from single points on the deciding structures, at 520 eV with 2×2×2 k-points. HSE06's adds to each of those the change from r²SCAN to HSE06 in the 64-site cell, where both relaxed the forms and the bands. HSE06 had no search of its own. The barrier has no spin polarisation. Single points at 420 eV, with the searches' k-points, then tested the lowest form and the highest saddle against r²SCAN's triplet and, if that lay under 2.5 eV above, against a start with opposite spins. Warnings about magnetism can come from those. A charged cell has a uniform background, and no correction, which would nearly cancel in a barrier. There is no zero-point, thermal, spin–orbit or added dispersion term.", "known_errors": "Against measured barriers of interstitials, r²SCAN missed 13 in covalent semiconductors, mostly silicon, by 0.11 eV on average (at worst 0.75 too low); 5 of H, Li and He in TiO₂, SnO₂ and In₂O₃ by 0.42 eV on average (at worst 1.15 too low); and 10 loosely measured ones, most in nitrides, by 0.43 eV on average (at worst 1.15 too low). HSE06 did about as well. None was of a halogen or in HfO₂, ZrO₂ or Al₂O₃, and a measured barrier can include trapping or be along a harder direction. The search can miss a lower form or path. A second one, with other random starts and twice the effort, moved 3 of 97 barriers by over 0.1 eV. VASP, on the same structures, came within 0.02 eV of 18 r²SCAN barriers of closed-shell defects in hosts with a gap, on average, and 0.11 at worst.", "migration_barrier_eV": {"r2SCAN": 0.46, "HSE06": 0.49}, "r2SCAN_barrier_is_for_travel": "in all three dimensions", "directions": {"about": "These are r²SCAN's as relaxed, and those by extent count from form A. Directions and planes are in the conventional cell, and stand for their equivalents, which together may span more dimensions than one path does. All but the lowest had a lighter search, and so are upper bounds.", "r2SCAN_barriers_by_extent_of_travel_eV": {"in all three dimensions": 0.45}}, "path": {"about": "Structures and energies here are r²SCAN's as relaxed, before the final single points, and energies count from form A. A letter stands for all of a form's copies by symmetry, and a hop may be taken either way. Up to five of the lowest forms are listed, with those on the path. Other atoms than those named may lie well off their sites.", "forms": {"A": {"r2SCAN_energy_eV": 0.0, "is": "H between the sites. Nearest to the guest are 1 Te at 1.69 Å and 1 Zn at 1.99 Å."}, "B": {"r2SCAN_energy_eV": 0.28, "is": "H between the sites. Nearest to the guest are 1 Te at 1.66 Å."}}, "hops": [{"hop": 1, "between": ["A", "B"], "largest_moves": "H by 1.8 Å", "r2SCAN_energies_along_it_eV": [-0.02, 0.02, 0.17, 0.33, 0.34]}, {"hop": 2, "between": ["A", "A"], "largest_moves": "H by 2.2 Å and Zn by 1.0 Å", "r2SCAN_energies_along_it_eV": [0.0, 0.03, 0.2, 0.45, 0.2, 0.02, -0.02], "is_the_highest": true}], "a_sequence_of_hops_that_repeats": [1, 1, 2], "at_the_highest_saddle": "Nearest to the guest are 1 Zn at 1.85 Å and 2 Te at 2.07 to 2.08 Å."}, "r2SCAN_as_relaxed_by_sites_in_the_supercell_eV": {"64": 0.46, "128": 0.45, "64, for the larger cell's form and saddle": 0.46}, "structures": {"about": "The cells are the host's r²SCAN ones. The atoms are those within 4.5 Å of the guest, in Å from it, as r²SCAN relaxed them. The saddle needn't lie beside the lowest form.", "space_group": "F-43m (216)", "conventional_cell_ang": [[6.114, 0.0, 0.0], [0.0, 6.114, 0.0], [0.0, 0.0, 6.114]], "supercell_ang": [[0.0, 12.227, 12.227], [12.227, 0.0, 12.227], [12.227, 12.227, 0.0]], "lowest_form": ["H 0.00 0.00 0.00", "Te 0.90 1.01 -1.01", "Zn -1.21 -1.11 1.11", "Te 0.72 -2.32 2.32", "Te -2.42 -2.31 -0.82", "Te -2.42 0.82 2.32", "Zn 2.33 -0.82 -2.42", "Zn 2.33 2.42 0.82", "Zn -0.94 2.41 -2.41", "Te 3.75 -2.28 -0.78", "Te 3.75 0.78 2.28", "Zn 2.22 -3.83 0.72", "Zn 2.22 -0.72 3.84"], "highest_saddle": ["H 0.00 0.00 0.00", "Zn 0.01 1.85 0.01", "Te 1.46 -0.07 1.47", "Te -1.47 -0.08 -1.47", "Zn 3.08 -1.60 -0.05", "Zn -0.05 -1.60 3.08", "Zn 0.05 -1.60 -3.08", "Zn -3.08 -1.60 0.05", "Te 1.53 -3.13 -1.54", "Te 1.58 3.08 -1.59", "Te -1.54 -3.13 1.54", "Te -1.59 3.08 1.58"]}, "warnings_in_any_run_including_those_set_aside": {"cutoff_below_recommended": "The cutoff of 420 eV is below the recommended 500 eV.", "neb_end_point": "The last end point has a residual force of 0.0686 eV/Å, so the barrier from this end point is underestimated.", "lost_moment": "An atom or the cell lost its initial magnetic moment.", "barrier_in_doubt": "The path is highest at an end point, so it has no barrier, to the accuracy of force_tolerance."}, "run_times": ["a first look at one charge, with several r²SCAN relaxations side by side, in our DFT code (65 atoms): 973 s on 16 vCPUs (AMD EPYC).", "a stretch of the search, which is many r²SCAN relaxations and elastic bands, in our DFT code, 4 runs (65 to 129 atoms): 1,721 to 6,180 s each on 16 vCPUs (AMD EPYC).", "r²SCAN single point, in our DFT code, 2 runs (65 atoms): 93 to 105 s each on 16 vCPUs (AMD EPYC).", "r²SCAN single point, at the higher cutoff and on the finer mesh, in our DFT code, 3 runs (129 atoms): 235 to 288 s each on 16 vCPUs (AMD EPYC).", "relaxations in r²SCAN and then in HSE06, in our DFT code (65 atoms): 423 s on 16 vCPUs (AMD EPYC).", "elastic bands in r²SCAN and then in HSE06, with their ends' relaxations, in our DFT code, 2 runs (65 atoms): 771 to 973 s each on 32 vCPUs (AMD EPYC).", "HSE06 single point, in our DFT code (65 atoms): 361 s on 16 vCPUs (AMD EPYC).", "r²SCAN single points that test a closed shell against spin-polarised states, in our DFT code (129 atoms): 506 s on 16 vCPUs (AMD EPYC).", "r²SCAN and HSE06 single points that test a closed shell against spin-polarised states, in our DFT code, 2 runs (65 atoms): 2,010 to 2,452 s each on 16 vCPUs (AMD EPYC)."]}